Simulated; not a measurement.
{"guest": "B", "face": "Mo(321)", "about": "B in place of Mo, from the face inwards. That bears on whether it gathers at the face of a growing film of Mo, or is buried in it. The face was cut from the crystal with a = 3.15 Å. It has narrow (110) terraces, between close-packed steps.", "method": "Plane-wave PAW DFT in VASP 6.6.1, with its usual datasets at 450 eV. rev-vdW-DF2 made the structures, from the proposals of the learned potential PET-MAD. RPBE, BEEF-vdW and r²SCAN+rVV10 are single points on those, with all lengths scaled to each one's own lattice. The face is an ideal one, in a small cell with no other defect, and energies are electronic unless they say otherwise. The slab is Mo39, 9.9 Å thick with its lowest 12 atoms held, in a cell of 0.56 nm² by 23.6 Å. Its k-mesh is 3×3 for structures and 4×5 shifted for energies, which are extrapolated from a Gaussian smearing of 0.2 eV, and have a dipole correction. The slab's runs have no spin, and each state was tested for a magnet from one start in rev-vdW-DF2. Against rev-vdW-DF2's, lengths are +0.9% in RPBE, +0.6% in BEEF-vdW, +0.0% in r²SCAN+rVV10. The guest is counted from BH3 less 3/2 H2, in the gas, and the atom that it replaces from solid Mo.", "search": "One Mo atom was replaced in each of 4 of its planes. At each site, PET-MAD relaxed 32 starts up to 1.5 Å off the site, and DFT the lowest one or two that stayed within 2.4 Å of it and left the other atoms on theirs. Any structure in which whole planes of the film had slid was set aside, even if lower, since these values are for the unfaulted film. The guest may be lower between the atoms, on top of the face, or where a neighbour has filled the site, none of which is sought here, and nor is any barrier.", "known_errors": ["Our check against measurements, mostly quoted ones, had only lone atoms in pure metals, with no halogen and only two on a lattice site. It added the interstitials' zero-point energies. For the deepest H's energy against the enthalpy of solution in the bulk, in 14 cases (H), rev-vdW-DF2 was off by a mean 0.11 eV (24% of their mean size), and by 21% in the changes between them, which met our mark. The first figure is 42% in RPBE, 52% in BEEF-vdW and 23% in r²SCAN+rVV10. For the face's state against the deepest, beside the enthalpy of segregation, in 15 cases (C, S, Si and H), rev-vdW-DF2 was off by a mean 0.29 eV (23% of their mean size), and by 56% in the changes between them, which missed our mark. The first figure is 25% in RPBE, 25% in BEEF-vdW and 30% in r²SCAN+rVV10. Those on a lattice site were off by 0.70 eV (50%) and 0.75 eV (79%), against measurements that we had marked beforehand as weak.", "In random samples, the differences between a case's states and tops moved by a mean 0.01 eV (1% of their mean size) and at most 0.10 eV, in 174 cases, with two more k-points each way in rev-vdW-DF2. Lone atoms' formation energies then moved by a mean 0.01 eV (1% of their mean size) and at most 0.14 eV, in 171 cases. The Bader charges' grid wasn't tested.", "Our DFT code, a second code with its own datasets, differed on the energies between states and tops by a mean 0.02 eV (1% of their mean size) and at most 0.14 eV, in 122 cases, and in r²SCAN+rVV10 by a mean 0.02 eV (1% of their mean size) and at most 0.15 eV, in 122 cases. It didn't repeat the formation energies.", "On lattice sites, a larger slab moved those differences in rev-vdW-DF2 by a mean 0.11 eV (13% of their mean size) and at most 0.53 eV, in 18 cases, and the formation energies by a mean 0.09 eV (5% of their mean size) and at most 0.59 eV, in 20 cases.", "Between the atoms, a larger slab moved those differences in rev-vdW-DF2 by a mean 0.08 eV (4% of their mean size) and at most 0.37 eV, in 9 cases, and the formation energies by a mean 0.05 eV (4% of their mean size) and at most 0.20 eV, in 9 cases.", "With three times the starts, on the same potential, 1 of 119 states and 1 of 15 tops were new or over 0.05 eV lower."], "sites": [{"site_under_the_outermost_atoms_Å": 0.0, "the_guest_lies": "in the site", "formation_energy_eV": {"rev-vdW-DF2": -1.56, "RPBE": -1.31, "BEEF-vdW": -1.39, "r²SCAN+rVV10": -1.63, "range": "0.32 eV, 22% of their mean size", "signs": "agree"}, "energy_over_that_at_4.0_Å_eV": {"rev-vdW-DF2": -2.44, "RPBE": -2.46, "BEEF-vdW": -2.52, "r²SCAN+rVV10": -2.77, "range": "0.33 eV, 13% of their mean size", "signs": "agree"}, "in_rev-vdW-DF2": {"move_off_the_site_Å": 0.71, "height_over_the_clean_face's_outermost_atoms_Å": -0.51, "nearest_neighbours_Å": {"Mo": [2.26, 2.28, 2.28, 2.28, 2.37]}, "bader_charge_e": -0.8, "largest_move_of_a_film_atom_Å": 0.07, "it_and_its_neighbours_Å": "B 0.00 0.00 -0.51; Mo 2.20 0.08 -0.04; Mo -1.35 -0.35 -2.31; Mo 0.38 -2.24 -0.74; Mo 0.44 2.04 -1.43; Mo 1.40 -0.35 -2.39"}}, {"site_under_the_outermost_atoms_Å": 0.7, "the_guest_lies": "in the site", "formation_energy_eV": {"rev-vdW-DF2": -0.47, "RPBE": -0.22, "BEEF-vdW": -0.3, "r²SCAN+rVV10": -0.4, "range": "0.25 eV, 72% of their mean size", "signs": "agree"}, "energy_over_that_at_4.0_Å_eV": {"rev-vdW-DF2": -1.36, "RPBE": -1.36, "BEEF-vdW": -1.43, "r²SCAN+rVV10": -1.54, "range": "0.18 eV, 13% of their mean size", "signs": "agree"}, "in_rev-vdW-DF2": {"move_off_the_site_Å": 0.66, "height_over_the_clean_face's_outermost_atoms_Å": -1.25, "nearest_neighbours_Å": {"Mo": [2.3, 2.32, 2.36, 2.39, 2.46]}, "bader_charge_e": -0.76, "largest_move_of_a_film_atom_Å": 0.09, "it_and_its_neighbours_Å": "B 0.00 0.00 -1.25; Mo -1.22 -0.36 -3.17; Mo 0.55 -2.24 -1.45; Mo 2.30 0.15 -0.75; Mo 0.57 2.06 -2.32; Mo 1.50 -0.33 -3.17"}}, {"site_under_the_outermost_atoms_Å": 2.3, "the_guest_lies": "beside or over the vacancy, rather than in it", "formation_energy_eV": {"rev-vdW-DF2": -0.18, "RPBE": 0.07, "BEEF-vdW": 0.03, "r²SCAN+rVV10": 0.0, "range": "0.25 eV, of values near zero", "signs": "differ"}, "energy_over_that_at_4.0_Å_eV": {"rev-vdW-DF2": -1.06, "RPBE": -1.08, "BEEF-vdW": -1.1, "r²SCAN+rVV10": -1.14, "range": "0.08 eV, 7% of their mean size", "signs": "agree"}, "in_rev-vdW-DF2": {"move_off_the_site_Å": 0.93, "height_over_the_clean_face's_outermost_atoms_Å": -3.14, "nearest_neighbours_Å": {"Mo": [2.13, 2.22, 2.24, 2.26, 2.31, 2.46]}, "bader_charge_e": -0.75, "largest_move_of_a_film_atom_Å": 1.17, "it_and_its_neighbours_Å": "B 0.00 0.00 -3.14; Mo -0.02 0.29 -1.04; Mo -1.34 -0.37 -4.88; Mo 0.48 2.04 -3.95; Mo 0.45 -2.21 -3.07; Mo 1.43 -0.36 -4.92; Mo 2.34 0.10 -2.39"}}, {"site_under_the_outermost_atoms_Å": 4.0, "the_guest_lies": "in the site", "formation_energy_eV": {"rev-vdW-DF2": 0.88, "RPBE": 1.14, "BEEF-vdW": 1.14, "r²SCAN+rVV10": 1.14, "range": "0.26 eV, 24% of their mean size", "signs": "agree"}, "in_rev-vdW-DF2": {"move_off_the_site_Å": 0.6, "height_over_the_clean_face's_outermost_atoms_Å": -3.92, "nearest_neighbours_Å": {"Mo": [2.34, 2.39, 2.4, 2.4, 2.55]}, "bader_charge_e": -0.66, "largest_move_of_a_film_atom_Å": 0.13, "it_and_its_neighbours_Å": "B 0.00 0.00 -3.92; Mo 0.52 1.45 -5.69; Mo 0.52 0.01 -1.59; Mo -1.25 1.91 -3.20; Mo 2.35 -0.46 -4.03; Mo 1.46 1.96 -3.20"}}], "run_times": ["rev-vdW-DF2 single points on a crystal at several volumes in VASP (1 atoms): 353 s on 16 vCPUs (AMD EPYC).", "RPBE single points on a crystal at several volumes in VASP (1 atoms): 25 s on 16 vCPUs (AMD EPYC).", "BEEF-vdW single points on a crystal at several volumes in VASP (1 atoms): 420 s on 16 vCPUs (AMD EPYC).", "r²SCAN+rVV10 single points on a crystal at several volumes in VASP (1 atoms): 94 s on 16 vCPUs (AMD EPYC).", "a search with the learned potential PET-MAD, 5 runs (39 atoms): 28 to 68 s each on 16 vCPUs (AMD EPYC, Intel Xeon).", "rev-vdW-DF2 relaxation of a slab in VASP, with the learned potential PET-MAD choosing the steps, 6 runs (39 atoms): 618 to 1,260 s each on 16 vCPUs (AMD EPYC, Intel Xeon).", "rev-vdW-DF2 single point on a slab in VASP, with Bader's charges by critic2, 5 runs (39 atoms): 403 to 637 s each on 16 vCPUs (AMD EPYC, Intel Xeon).", "RPBE, BEEF-vdW and r²SCAN+rVV10 single points on a slab in VASP, 5 runs (39 atoms): 2,454 to 3,346 s each on 16 vCPUs (AMD EPYC).", "rev-vdW-DF2 test for spin in VASP, 5 runs (39 atoms): 1,044 to 7,280 s each on 16 vCPUs (AMD EPYC, Intel Xeon).", "rev-vdW-DF2 relaxation of a molecule, and its single points in four functionals, in VASP, 2 runs (2 to 4 atoms): 132 to 462 s each on 16 vCPUs (AMD EPYC)."]}